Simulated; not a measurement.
{"formula": "LiBS3", "space_group": "Pnma", "property": "band gap", "method": {"name": "HSE06, without phonons or spin–orbit coupling, but for the values that name the coupling", "program": "dft", "known_error": "In our tests on 150 semiconductors to which it gave 1 to 4 eV, HSE06 missed the measured gap by 0.3 eV on average, and was up to about 1 eV too narrow in ionic ones."}, "notes": ["HSE06's band edges were sought on its k-mesh, at points where the ground state's bands lie at or near their edges, and where its own levels pointed to a narrower gap. So a place that symmetry doesn't fix is usually taken from those bands, and is only rough.", "Coordinates of k are in the reciprocal axes of the conventional cell."], "caution": "The crystal's structure or ground state is in some doubt; see the notes after the results.", "structure": {"cell": {"a": 5.562, "b": 9.073, "c": 6.369}, "sites": [["Li", "4a", 0, 0, 0], ["B", "4c", 0.0098, 0.25, 0.3967], ["S", "4c", 0.3632, 0.25, 0.3765], ["S", "8d", 0.0867, 0.5866, 0.4243]], "relaxed_in": "r²SCAN", "starting_structure": "a calculated one from the Alexandria database"}, "values": {"band_gap_eV": 2.35, "gap_type": "indirect", "valence_top_at": "Γ", "conduction_bottom_at": "zone-boundary point k = (0.5, 0, 0.5)", "least_direct_gap_eV": 2.49, "least_direct_gap_at": "near k = (0.28, 0, 0)", "band_gap_with_spin_orbit_eV": 2.35}, "ground_state": {"method": "r²SCAN", "program": "dft", "energy_above_hull_meV_per_atom": 33, "band_gap_eV": 1.51, "magnetic_order": "none"}, "notes_on_the_results": {"notes": ["Spin–orbit coupling doesn't change the gap in r²SCAN on this structure, and so is taken not to change HSE06's.", "The remaining notes are on the crystal's structure and ground state.", "Learned potentials relaxed some other structures of this formula and put them higher, and DFT didn't calculate them, so one may still be lower."]}, "run_times": {"this_property": ["HSE06 single point with band energies (20 atoms, 36 k-points, bands at 5 k-points): 34 s on 16 vCPUs (Intel Xeon).", "r²SCAN+SOC single point with band energies (20 atoms, 36 k-points, with a search for the band edges over many further k-points): 13 s on 16 vCPUs (Intel Xeon).", "Together these used 13 vCPU-minutes.", "Of these, the runs added for a study of the band edges with spin–orbit coupling (methods run: r²SCAN+SOC) used 3.5 vCPU-minutes.", "A calculation may also rest on runs that weren't added for it."]}}